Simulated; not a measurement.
{"formula": "Ba(IO3)2·H2O", "space_group": "C2/c", "property": "the elastic constants, and the bulk, shear and Young's moduli", "method": {"name": "small strains, starting from the crystal as relaxed in LAK", "program": "VASP 6.6.1", "run_in": "LAK", "as_run": ["VASP strained the relaxed crystal, in LAK."], "in_general": "The cell is strained slightly along each independent direction, its atoms are relaxed, and the elastic constants are read from the stresses, in the ground state's own method and magnetic order. The moduli are Hill's means for a dense polycrystal at 0 K. They say how a perfect crystal gives at first, and nothing of when it yields or breaks. Our DFT code, VASP or ABINIT gives the forces and stresses, and our own scripts fit the constants to them. Outside our DFT code they also relax the atoms, and they correct VASP's stress for its cutoff."}, "notes": ["VASP strained the relaxed crystal, in LAK."], "caution": "Some of these results are doubtful; see the notes after them.", "values": {"bulk_modulus_in_GPa": null, "shear_modulus_in_GPa": null, "Young's_modulus_in_GPa": null}, "structure": {"cell": {"a": 13.243, "b": 8.081, "c": 9.003, "beta": 130.68}, "sites": [["Ba", "4e", 0, 0.1408, 0.25], ["H", "8f", 0.034, 0.2647, 0.8623], ["I", "8f", 0.1888, 0.4639, 0.7004], ["O", "4e", 0, 0.8045, 0.25], ["O", "8f", 0.0931, 0.3447, 0.0981], ["O", "8f", 0.1446, 0.0446, 0.6325], ["O", "8f", 0.1858, 0.4047, 0.5037]], "relaxed_in": "LAK", "starting_structure": "a measured one from the Crystallography Open Database"}, "notes_on_the_results": {"notes": ["Stiffness: a strain of about 1% moves atoms by up to 0.24 Å, too far for the stresses to be taken as linear in it, so there are no reliable elastic constants. The crystal is very soft along that motion, or unstable. Atoms of the site O1 move furthest, one of them roughly along [101], under the strain ε₂ = +1%, ε₄ = −1.5% (x along a and y in the plane of a and b).", "A linear fit to the stresses all the same gives, in GPa, C₁₁ = 64.3, C₁₂ = 26.2, C₁₃ = 23.1, C₂₂ = 50.6, C₂₃ = 30.2, C₃₃ = 98.2, C₄₄ = 13.8, C₅₅ = 13.7, C₆₆ = 2.7, C₁₅ = 0.9, C₂₅ = −4.6, C₃₅ = 2.5, C₄₆ = 5.2 (atoms relaxed under strains of about 1%, x along a and y in the plane of a and b). Hill's mean of those gives a bulk modulus of 40.0 GPa and a shear modulus of 8.8 GPa. These numbers may be far off, and don't count as results."]}, "run_times": {"this_calculation": ["The learned potential PET-OMat, finite-difference Hessian to precondition DFT's relaxation, 8 runs (24 atoms): 18 to 23 s each on 4 vCPUs (AMD EPYC), summing to 2.7 min.", "VASP, LAK relaxation in a fixed cell for the elastic constants, 8 runs (24 atoms, 60 k-points): from 9.4 min (4 steps) to 82 min (23 steps) on 16 vCPUs, summing to 5.5 h.", "Together these used 88 vCPU-hours."]}}